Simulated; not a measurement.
{"formula": "MoS2", "space_group": "P6_3/mmc", "property": "point defect", "of": {"defect": "Pb on Mo's site"}, "method": {"name": "r²SCAN+rVV10 supercell at one k-point, searched from several starting structures in PBEsol, corrected for its size, and set against HSE06's band edges, with the energies of the states that are stable or nearly so from a larger supercell of 114 atoms", "program": "VASP 6.6.1, with our DFT code for the band edges and the permittivity, and pydefect 0.10.1 for the correction", "known_error": "This sort of defect wasn't checked systematically, but donors' levels deeper than 0.1 eV were 0.4 eV from measured ones on average, and anion vacancies' 0.6 eV; formation energies were 0.5 eV off for Schottky and Frenkel pairs, nearly all in halides, and a like calculation of neutral oxygen vacancies was 0.8 eV off; those tests had no larger supercell."}, "notes": ["Charges from +2 to −2 were calculated, in a supercell of 54 atoms whose images lie 9.5 Å apart. There, at one mean-value k-point, away from Γ, VASP relaxed 19 defect structures with PBEsol, and then, with r²SCAN+rVV10, the best at each charge that the defect held. A relaxation stops, often at its first step in the second functional, once it is predicted to gain under 4 meV more in the first or 8 meV in the second, and that gain is counted. One that runs out of steps may have up to 50 meV left. The size correction (after Kumagai and Oba) uses a static permittivity of 5.8 to 14.8 by axis.", "Each charge's spin was chosen at a k-point that splits degenerate levels, and in PBEsol unless another came close there, so a higher one may be the true one. An electron that might trap itself beside it wasn't sought. Only the nearest neighbours are listed, so longer bonds may be left out."], "caution": "Some of these results are doubtful; see the notes after them.", "structure": {"cell": {"a": 3.173, "c": 12.435}, "sites": [["Mo", "2c", "1/3", "2/3", 0.25], ["S", "4f", "1/3", "2/3", 0.6249]], "relaxed_in": "r²SCAN+rVV10", "starting_structure": "a measured one from the Crystallography Open Database"}, "values": {"host_band_gap_eV": 1.47, "stable_charges": null, "transition_levels": [{"charges": "0/-1", "above_valence_band_eV": null, "below_conduction_band_eV": null}, {"charges": "-1/-2", "above_valence_band_eV": 0.95, "below_conduction_band_eV": 0.52}], "formation_energy_with_fermi_level_at_valence_band_top_eV": {"0": null, "-1": 5.6, "-2": 6.55}, "formation_energy_with_fermi_level_in_mid_gap_eV": 4.86, "growth_for_these_energies": {"favours_the_defect": "most", "chemical_potentials_from_elements_at_0_K_eV": {"Pb": -1.34, "Mo": -2.97}, "in_equilibrium_with": ["elemental S", "solid PbS from the Materials Project"]}, "unpaired_electrons": {"0": null, "-1": 1, "-2": 0}}, "ground_state": {"method": "r²SCAN+rVV10", "program": "our DFT code", "energy_above_hull_meV_per_atom": 0, "magnetic_order": "none"}, "notes_on_the_results": {"notes": ["Aligned by the mean electrostatic potential, HSE06's valence-band top lies 0.28 eV below r²SCAN+rVV10's, and its conduction-band bottom 0.18 eV above r²SCAN+rVV10's, whose gap is 1.02 eV with the supercell's settings. Unless it is said below, a deep level stays put while those edges move, so its depth changes by that edge's shift.", "With r²SCAN+rVV10, VASP also relaxed the states that are stable or nearly so in a larger supercell, of 114 atoms whose images lie 13.8 Å apart, and corrected them likewise. That changed their energies by −0.14 eV at +1, −0.16 eV at 0, −0.30 eV at −1 and −0.51 eV at −2. The results include those changes, while the structures, the relaxation that follows a capture and the energy of any state that wasn't run there are the first cell's. Counting from the valence-band top, the first cell alone gave (0/−1) at 0.59 eV; (−1/−2) at 1.17 eV. Not all of that is settled. A still larger cell might move (0/−1), (−1/−2) and the formation energy by up to as much again, either way.", "Not every state passed its checks in the larger supercell: at a charge of +2, a carrier that was held in the first cell didn't stay localised there. So that cell gives no settled energy at a charge of +2. Any figure for that charge is only rough, and takes its change from the nearest states that passed, as −0.14 eV at +2.", "It isn't known whether the defect can turn positive.", "At a charge of 0, with two unpaired electrons and 78% of the atoms' spin on five Mo, it has 6 S at 2.60 Å, where Mo had 6 S at 2.40 Å. At a charge of −1, with one unpaired electron and 80% of the atoms' spin on four Mo, it has 6 S at 2.57 to 2.62 Å, where Mo had 6 S at 2.40 Å. At a charge of −2, it has 6 S at 2.57 to 2.60 Å, where Mo had 6 S at 2.40 Å.", "No figures are given for its capture of a hole at a charge of −2, since the larger supercell changed the energies of the two charges very unequally, but the atoms' relaxation between them was calculated only in the smaller one.", "The spin isn't settled, since in the first supercell, with no unpaired electrons the charge of 0 lies only about 0.03 eV higher than with two. Spin–orbit coupling is left out, and could move a level in the 6p shell of Pb by half an eV or more, though hardly one in its 6s shell.", "This method gives each carrier all of its band edge's move from r²SCAN to HSE06, or none of it, though a carrier may really take a part. Carriers that several atoms near the defect share, or that spread widely only in the larger supercell, are given none, which may leave the calculated state too low at a charge of +2, +1, 0 and −1. So the energy at a charge of +2, +1 or 0 turns on that, and isn't settled. That leaves the list of stable charges and the level (0/−1) unsettled.", "These numbers aren't settled, and are only for information. The charges that came out stable are 0, −1 and −2. With the Fermi level at the valence-band top, the formation energy came out at 5.41 eV at a charge of +2, 5.23 eV at +1 and 5.16 eV at 0. Counted from the valence-band top, the runs put the level (0/−1) at 0.44 eV.", "The remaining notes are on the crystal's structure and ground state.", "At its size, the gap in r²SCAN+rVV10 is typically 20 to 40% too narrow, by our tests, and can be under half the real one."]}, "run_times": {"this_property": ["Our DFT code, r²SCAN single point, 2 runs (6 atoms): 4 s (98 k-points) and 9 s (432 k-points) on 4 vCPUs (Intel Xeon).", "Our DFT code, r²SCAN single point with band energies, 4 runs (6 atoms): from 7 s (98 k-points, bands at 8 k-points) to 11 s (98 k-points, bands at 79 k-points) on 4 vCPUs (Intel Xeon), summing to 34 s.", "Our DFT code, HSE06 single point with band energies (6 atoms, 243 k-points, bands at 4 k-points): 47 s on 16 vCPUs (Intel Xeon).", "Our DFT code, r²SCAN DFPT Γ-point phonons, permittivity and Born charges with their ground state (6 atoms, 243 k-points, further k-points of its own for the field's response): 12 s on 16 vCPUs (Intel Xeon).", "pydefect, finite-size charge corrections, 25 runs: 2 to 7 s each on 4 vCPUs (AMD EPYC), summing to 73 s.", "Its runs, timed or not, include those on the perfect crystal, and any on an element, but not those behind its hull of competing phases."]}}